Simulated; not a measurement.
{"property": "capture of carriers at a defect's level", "host": "wurtzite AlN", "formula": "AlN", "space_group": "P6_3mc", "defect": "a vacancy of N", "symbol": "v_N", "level": "(+2/+1)", "series": ["Capture at the levels of v_N in wurtzite AlN", "Capture at the (+2/+1) level of v_N in wurtzite AlN, alone and with a neighbouring defect", "Capture at the (+2/+1) level of defects on a site of N in wurtzite AlN", "Capture at the (+2/+1) level of a vacancy on an anion's site, in several hosts"], "method": "Every value is calculated by DFT, and not measured, in our plane-wave PAW DFT code. Each is under its method's name: the screened hybrid HSE06; DD-r²SCAN, which is r²SCAN with a share of 1/ε∞ = 0.236 of unscreened exact exchange; the middle-range hybrid HISS; or plain r²SCAN, whose gap is too narrow. The cell has 160 sites, on r²SCAN's lattice, with one mean-value k-point and smooth cutoffs centred on 480 eV (HSE06 and HISS) and 510 eV (DD-r²SCAN and r²SCAN). Each charge's start came from a search of many sites, shapes and spins in r²SCAN and HSE06, on an earlier build. HSE06 relaxed those starts. To find two states that a downhill path joins, one charge's structure is then given the other charge and relaxed. Each method relaxed both states at those spins, and followed each along the line through the minima, with closed shells kept unpolarised. Lower electronic states were searched for at both minima's structures, and not at the other points. The points take a looser SCF tolerance than the default, which moved a test's energy by under 0.2 meV. Where the carrier leaves its orbital on the defect, the difference of the two curves is extended as a straight line. Levels have Kumagai and Oba's correction (Phys. Rev. B 89, 195205), and count from that method's own band edges. The ions beyond the cell are added, as a second vibration that a point charge displaces, to the relaxation energies, Huang–Rhys factors, light, barriers and cross-sections. Cross-sections follow Alkauskas, Yan and Van de Walle (Phys. Rev. B 90, 075202), on each method's anharmonic curves. All take HSE06's electron–phonon coupling with the bands within 26 meV of the edge, uncorrected for the cell's charge, and a point charge's Sommerfeld factor at HSE06's harmonic mean mass. That analysis is by our own code. There is no spin–orbit coupling, dispersion term, vibrational entropy or narrowing of the gap by vibrations.", "lab_check": {"result": "This kind missed most of the marks that were set before it was compared with measurements. Only its levels passed. The figures are HSE06's, mostly for Si, Ge and GaN, and no gate oxide or silicon nitride was checked.", "levels": "Passed in HSE06 and DD-r²SCAN, and missed in the other two. 55 of 57 were found, and missed by 0.13 eV on average (10% of the gap), and by up to 0.67. DD-r²SCAN's missed by 0.13, HISS's by 0.18 and r²SCAN's by 0.28. Differences within a host missed by 0.14 eV, which is 90% of their mean size, though those over 0.2 eV had the right sign in 93% of pairs. The only three in oxides (Ga₂O₃ and ZnO) were all about 0.4 eV too shallow (34 to 71% of their depth). HSE06's gaps of GaN and AlN are 8% too narrow, and the other hybrids' 5 to 16% too wide. Oxides' gaps may be further off.", "relaxation_energies": "Missed. 20 were too large by 0.17 eV on average (53% of the measured mean), as an offset and not a factor, and the other hybrids' were larger still. In GaN about 0.07 eV of that comes from how the measured ones are defined. Changes within a host were good to 28%, and those over 0.1 eV had the right sign in 96% of pairs. Ten phonon energies were 37% too low, largely as they leave out the ions beyond the cell.", "light": "Missed. All 16 energies were too low, by 0.45 eV on average (17%; DD-r²SCAN's missed by 12% and HISS's by 11%) and by up to 1.3 in ZnO, though changes over 0.2 eV within a host all had the right sign. Ten widths in GaN were within 11% on average, but their order was unreliable.", "cross_sections": "Missed badly. 30 of 44 got a value. The 16 that release under three times their relaxation energy were off by a median factor of 10, and by up to 10⁵. The other 14 were off by a median factor of about 6,000, and by up to 10¹⁰ or more, nearly all too low, as were all 7 at attractive centres.", "barriers": "Missed. The cross-sections' own had a value for only 11, which missed by 0.02 eV on average, or as much as their size. Of the 16 classical barriers on the curves, 8 were under 0.1 eV, and the rest were 0.12 to 2.3 eV. So a high barrier or a small cross-section here doesn't show that the real capture is slow."}, "known_error": "A random sample, of 69 levels of 25 defects, was repeated in HSE06 in a cell about twice as large, at one k-point. In gaps over 2 eV the levels moved by 0.3% of the gap on average, the relaxation energies by 1.5% of their mean and the barriers by 5% of theirs. In narrower gaps those were 1.3%, 7% and 27%, the last mostly in a few cases. Cross-sections typically moved under twofold, but at worst by over 10⁵ (in Ge). By the later, fuller set of those repeats, about one in nine distances between the minima, and one in seven Huang–Rhys factors, moved by 10% or more. Searching 26 crossings in all coordinates changed their barriers by about 20% of their mean, and lowered 5 by over 0.1 eV. In a small cell, VASP's HSE06 repeated 172 sums of the two relaxation energies to 0.3% of their mean in the wider gaps, and to 0.5% in the narrower. In one more it ended in another electronic state, and was 55% higher. A barrier that rests on an extended curve is rough. Searching 61 defects again, with three times the random moves, found a lower state at 7 of their 183 stable charges (4%).", "definitions": "Q is the mass-weighted distance along the straight line from the higher charge's minimum (x = 0) to the lower's (x = 1). A charge's relaxation energy is its energy at the other's structure above its own minimum. Its phonon energy is from the cell's curvature along Q about that minimum, and its Huang–Rhys factor counts the phonons in its relaxation. A barrier on the curves is the least classical energy at which the two states meet, with the carrier at its band's edge. Tunnelling or a crossing off the line can make a real activation energy far lower, and a repulsive centre's field adds to it. Marcus's is (released − λ)²/4λ, for the mean relaxation energy λ, where the two are within twofold. A capture is inverted if it releases more than the final charge's relaxation energy. Light's energies are vertical ones, between the level and that band's edge. They're given where they lie in the gap and both charges keep the carrier on the defect, and don't show that it glows. A width is at half height, for a Gaussian. It takes one vibration along the line for all those in the cell, and so is narrower than they would give wherever soft and stiff ones both take part. A cross-section is for direct capture by many phonons alone, into one final structure, and is the coefficient over √(3kT/m), with the density-of-states mass. It leaves out capture through excited or hydrogen-like states, other vibrations, Auger capture and light, so a real one can be far larger. The carrier is taken to be in its band, though many oxides trap holes by themselves. A host's atom between the sites, with an empty site beside it, has sometimes just swung aside by about 1 Å, with its bonds whole. A small v is a vacancy.", "band_gap_eV": {"HSE06": 5.59, "DD-r²SCAN": 6.65, "HISS": 6.62, "r²SCAN": 4.91}, "level_above_valence_band_eV": {"HSE06": 0.94, "DD-r²SCAN": 1.54, "HISS": 1.49, "r²SCAN": 0.43}, "distance_between_the_minima_u½Å": {"HSE06": 2.72, "DD-r²SCAN": 2.83, "HISS": 2.79, "r²SCAN": 2.61}, "longest_move_of_an_atom_Å": {"HSE06": 0.41, "DD-r²SCAN": 0.44, "HISS": 0.43, "r²SCAN": 0.4}, "part_of_each_relaxation_energy_from_ions_beyond_the_cell_eV": 0.2, "states": [{"charge": 2, "net_spin_μB": 1, "structure_in_HSE06": "A 4-fold site of N is empty.", "relaxation_energy_eV": {"HSE06": 1.06, "DD-r²SCAN": 1.13, "HISS": 1.2, "r²SCAN": 0.98}, "phonon_energy_meV": {"HSE06": 30, "DD-r²SCAN": 30, "HISS": 31, "r²SCAN": 30}, "Huang_Rhys_factor": {"HSE06": 31.0, "DD-r²SCAN": 33.0, "HISS": 34.0, "r²SCAN": 28.0}}, {"charge": 1, "net_spin_μB": 0, "structure_in_HSE06": "A 4-fold site of N is empty.", "relaxation_energy_eV": {"HSE06": 1.23, "DD-r²SCAN": 1.27, "HISS": 1.31, "r²SCAN": 1.18}, "phonon_energy_meV": {"HSE06": 39, "DD-r²SCAN": 38, "HISS": 39, "r²SCAN": 39}, "Huang_Rhys_factor": {"HSE06": 28.0, "DD-r²SCAN": 30.0, "HISS": 30.0, "r²SCAN": 27.0}}], "electron_capture": {"reaction": "v_N(+2) + e⁻ → v_N(+1)", "centre": "attractive", "energy_released_eV": {"HSE06": 4.66, "DD-r²SCAN": 5.11, "HISS": 5.13, "r²SCAN": 4.48}, "barrier_on_the_curves_eV": {"HSE06": "over 2.5", "DD-r²SCAN": "over 2.5", "HISS": "over 2.5", "r²SCAN": "over 2.5"}, "Marcus's_barrier_eV": {"HSE06": "over 2.5", "DD-r²SCAN": "over 2.5", "HISS": "over 2.5", "r²SCAN": "over 2.5"}, "emitted_light_eV": {"HSE06": 3.42, "DD-r²SCAN": 3.84, "HISS": 3.82, "r²SCAN": 3.3}, "its_width_at_0_K_eV": {"HSE06": 0.55, "DD-r²SCAN": 0.54, "HISS": 0.56, "r²SCAN": 0.55}, "absorbed_light_that_frees_the_carrier_eV": {"DD-r²SCAN": 6.24, "HISS": 6.33}, "doubts_on_the_cross_section": "In HSE06 the capture releases over three times its relaxation energy, where one vibration gives far too little, and other routes usually take over. An attractive centre often captures much faster through its hydrogen-like states.", "direct_multiphonon_cross_section_at_300_K_cm²": {"HSE06": "under 1e-24", "DD-r²SCAN": "under 1e-24", "HISS": "under 1e-24", "r²SCAN": "under 1e-24"}, "in_HSE06": {"coupling_eV_per_u½Å": 0.091, "coupling_taken_at": "v_N(+1)", "Sommerfeld_factor_at_300_K": 22.0}}, "hole_capture": {"reaction": "v_N(+1) + h⁺ → v_N(+2)", "centre": "repulsive", "energy_released_eV": {"HSE06": 0.94, "DD-r²SCAN": 1.54, "HISS": 1.49, "r²SCAN": 0.43}, "barrier_on_the_curves_eV": {"HSE06": 0.0, "DD-r²SCAN": 0.05, "HISS": 0.02, "r²SCAN": 0.09}, "Marcus's_barrier_eV": {"HSE06": 0.01, "DD-r²SCAN": 0.02, "HISS": 0.01, "r²SCAN": 0.1}, "emitted_light_eV": {"DD-r²SCAN": 0.4, "HISS": 0.29}, "absorbed_light_that_frees_the_carrier_eV": {"HSE06": 2.17, "DD-r²SCAN": 2.81, "HISS": 2.8, "r²SCAN": 1.61}, "direct_multiphonon_cross_section_at_300_K_cm²": {"HSE06": 3.8e-19, "DD-r²SCAN": 1.6e-19, "HISS": 2.7e-19, "r²SCAN": 1.5e-20}, "its_range_among_the_hybrids_in_decades": 0.4, "in_HSE06": {"coupling_eV_per_u½Å": 0.0045, "coupling_taken_at": "v_N(+2)", "Sommerfeld_factor_at_300_K": 0.0011, "coefficient_at_300_K_cm³_per_s": 3.5e-12, "cross_section_cm²": {"150 K": 5.4e-20, "450 K": 8.4e-19}, "its_activation_energy_near_300_K_eV": 0.06}}, "agreement_between_methods": {"the_level_lies": {"in the gap's lower half": "HSE06, DD-r²SCAN, HISS and r²SCAN"}, "the_lower_barrier_on_the_curves_is": {"the hole's": "HSE06, DD-r²SCAN, HISS and r²SCAN"}, "the_electron's_capture_is": {"inverted": "HSE06, DD-r²SCAN, HISS and r²SCAN"}, "the_hole's_capture_is": {"not inverted": "HSE06 and r²SCAN", "inverted": "DD-r²SCAN and HISS"}, "range_of_λ_among_the_hybrids_as_percent_of_its_mean": 9}, "atoms_in_HSE06": {"orbital_that_takes_the_carrier": "By Löwdin's projections at x = 0.5 and one k-point, which can make like atoms differ, it has 16% on Al1 (mostly p), 16% on Al3 (mostly p), 16% on Al2 (mostly p) and 10% on Al4 (mostly p), and 4% on the half of the atoms that is furthest from the defect.", "bonds_and_near_distances_that_change_most_Å_from_+2_to_+1": ["Al3–Al4 3.662 → 3.193", "Al2–Al4 3.660 → 3.192", "Al1–Al4 3.660 → 3.193", "Al5–N6 1.977 → 1.914", "N4–Al4 1.822 → 1.855", "N5–Al4 1.822 → 1.855", "Al3–N2 1.843 → 1.876", "N3–Al4 1.822 → 1.855", "Al1–N1 1.843 → 1.876"], "shortest_distances_between_a_vacancy's_neighbours_Å": ["Al–Al 3.44 → 3.19 (3.11 in the perfect crystal)", "Al–Al 3.44 → 3.19 (3.11 in the perfect crystal)", "Al–Al 3.44 → 3.19 (3.11 in the perfect crystal)", "Al–Al 3.66 → 3.19 (3.07 in the perfect crystal)", "Al–Al 3.66 → 3.19 (3.07 in the perfect crystal)", "Al–Al 3.66 → 3.19 (3.07 in the perfect crystal)"], "columns": "atom | place at x = 0, in Å from the defect's middle | move to x = 1, in Å | moments at x = 0 and 1, in μB", "nearest_atoms": ["Al1 | 1.72 0.99 0.65 | -0.12 -0.07 -0.06 | 0.17 0.00", "Al2 | 0.00 -1.99 0.65 | 0.00 0.14 -0.06 | 0.17 0.00", "Al3 | -1.72 1.00 0.65 | 0.12 -0.07 -0.06 | 0.17 0.00", "Al4 | 0.00 0.00 -2.42 | 0.00 0.00 0.41 | 0.07 0.00", "N1 | 1.55 0.90 2.49 | 0.00 0.00 -0.01 | 0.03 0.00", "N2 | -1.55 0.90 2.49 | 0.00 0.00 -0.01 | 0.03 0.00", "N3 | 1.58 0.91 -2.51 | -0.02 -0.01 0.03 | 0.02 0.00", "N4 | -1.58 0.91 -2.51 | 0.02 -0.01 0.03 | 0.02 0.00", "N5 | 0.00 -1.82 -2.51 | 0.00 0.03 0.03 | 0.02 0.00", "N6 | 0.00 0.00 -4.88 | 0.00 0.00 -0.09 | 0.00 0.00", "Al5 | 0.00 0.00 -6.86 | 0.00 0.00 -0.02 | 0.00 0.00"]}, "curves_in_HSE06": {"columns": "x | Q in u½Å | the cell's energy in eV above its own minimum, of v_N(+2) | of v_N(+1). Brackets mark a point that the curve leaves out, as one charge's electrons are changing their state there or before it, and a dash one that wasn't obtained.", "points": ["-1.52 | -4.14 | 2.711 | 6.053", "-1.22 | -3.32 | 1.485 | 4.454", "-0.86 | -2.34 | 0.643 | 3.105", "-0.42 | -1.14 | 0.140 | 1.906", "0.00 | 0.00 | 0.000 | 1.032", "0.25 | 0.68 | 0.049 | 0.616", "0.50 | 1.36 | 0.203 | 0.291", "0.75 | 2.04 | 0.470 | 0.077", "1.00 | 2.72 | 0.865 | 0.000", "1.34 | 3.65 | (1.617) | 0.166", "1.64 | 4.46 | (2.193) | 0.624", "1.94 | 5.27 | – | 1.423", "2.23 | 6.07 | – | 2.625"]}, "host_crystal": {"primitive_cell_Å": ["3.1071 0.0000 0.0000", "-1.5536 2.6908 0.0000", "0.0000 0.0000 4.9789"], "supercell_matrix": [[-4, 0, 0], [1, -2, 2], [2, 5, 0]], "nearest_image_Å": 12.4, "means_over_directions_in_r²SCAN": {"optical_permittivity": 4.24, "static_permittivity": 8.23, "mean_longitudinal_optical_phonon_meV": 113}, "masses_of_one_band_and_valley_in_HSE06": {"electron": {"density_of_states": 0.3, "harmonic_mean": 0.3}, "hole": {"density_of_states": 1.6, "harmonic_mean": 0.64}}}, "run_times": ["HSE06 relaxation and search for lower electronic states in our DFT code, 3 runs (159 atoms): 17 to 26 s each on one H200.", "HSE06 in our DFT code: both charges' relaxations, the points of both curves, and the searches for lower electronic states (159 atoms): 87 s on one H200.", "HSE06 relaxation of the perfect supercell, and band edges in the primitive cell, in our DFT code (160 atoms): 16 s on one H200.", "HSE06 electron–phonon couplings with the band edges in our DFT code (159 atoms): 80 s on one H200.", "DD-r²SCAN in our DFT code: both charges' relaxations, the points of both curves, and the searches for lower electronic states (159 atoms): 149 s on one H200.", "DD-r²SCAN relaxation of the perfect supercell, and band edges in the primitive cell, in our DFT code (160 atoms): 17 s on one H200.", "HISS in our DFT code: both charges' relaxations, the points of both curves, and the searches for lower electronic states (159 atoms): 136 s on one H200.", "HISS relaxation of the perfect supercell, and band edges in the primitive cell, in our DFT code (160 atoms): 34 s on one H200.", "r²SCAN in our DFT code: both charges' relaxations, the points of both curves, and the searches for lower electronic states (159 atoms): 411 s on 32 vCPUs (AMD EPYC).", "r²SCAN relaxation of the perfect supercell, and band edges in the primitive cell, in our DFT code (160 atoms): 12 s on one H200."]}